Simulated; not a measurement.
{"formula": "C6H4Cl2MnN2", "space_group": "P2_1/c", "property": "Bader charges", "method": {"name": "r²SCAN+rVV10, with Bader's analysis of the density", "program": "our DFT code", "known_error": "In our tests on over 100 crystals, our DFT code's and VASP's mean charges of an element differed by 0.01 e in the median, and by about 0.3 e at most, in perchlorates, where our DFT code's match a calculation with all the electrons."}, "notes": ["Sites are numbered by element in the order of the structure's list, and are given only where an element's atoms differ by 0.05 e or more.", "A Bader charge is not an oxidation state: in a salt it's usually smaller, and in an alloy it also counts how the atoms share the space.", "Our own script averages the atoms' charges, and gives any maximum of the density on a bond between two like atoms of a non-metal or metalloid to those atoms.", "The remaining notes are on the crystal's structure and ground state.", "Without a U, the gap in r²SCAN+rVV10 of a compound with moments on an open d shell can be several times too narrow.", "r²SCAN+rVV10 can choose the wrong magnetic order, or give one to a crystal that really has none."], "structure": {"cell": {"a": 3.621, "b": 14.496, "c": 16.369, "beta": 92.72}, "sites": [["Mn", "4e", 0.2423, 0.1132, 0.4773], ["C", "4e", 0.217, 0.2077, 0.8749], ["C", "4e", 0.2399, 0.0513, 0.8207], ["C", "4e", 0.2544, 0.1484, 0.8086], ["C", "4e", 0.2715, 0.1652, 0.2917], ["C", "4e", 0.3072, 0.1858, 0.7312], ["C", "4e", 0.3136, 0.2194, 0.223], ["N", "4e", 0.2272, 0.5276, 0.3306], ["N", "4e", 0.2278, 0.2008, 0.3663], ["H", "4e", 0.1796, 0.1813, 0.9359], ["H", "4e", 0.2745, 0.0907, 0.2874], ["H", "4e", 0.3407, 0.1409, 0.6792], ["H", "4e", 0.352, 0.187, 0.1645], ["Cl", "4e", 0.2434, 0.7029, 0.9586], ["Cl", "4e", 0.266, 0.5103, 0.0901]], "relaxed_in": "r²SCAN+rVV10", "starting_structure": "a measured one from the Crystallography Open Database"}, "values": {"mean_charges_e": {"Mn": 1.44, "C": 0.36, "N": -1.3, "H": 0.13, "Cl": -0.74}, "charges_of_unlike_sites_e": {"C1": 0.58, "C2": 0.93, "C3": 0.08, "C4": 0.53, "C5": -0.01, "C6": 0.03, "N1": -1.24, "N2": -1.37}, "mean_basin_volumes_Å3": {"Mn": 10.9, "C": 10.4, "N": 18.3, "H": 6.0, "Cl": 29.4}}, "ground_state": {"method": "r²SCAN+rVV10", "program": "our DFT code", "energy_above_hull_meV_per_atom": 253, "magnetic_order": "antiferromagnetic"}, "notes_on_the_results": {"notes": ["The basins leave out 10% of the cell, where the density is under 0.001 electrons per bohr³.", "The remaining notes are on the crystal's structure and ground state.", "The crystal's relaxation began in space group Pnma with 60 atoms in the primitive cell, and didn't keep that symmetry."]}, "run_times": {"this_property": ["Our DFT code, r²SCAN+rVV10 single point with Bader charges (120 atoms, 24 k-points, spin-polarised): 4.9 min on 16 vCPUs (AMD EPYC)."]}}